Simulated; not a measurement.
{"formula": "Zn2InGa5", "space_group": "Immm", "property": "optical response and colour of a metal", "method": {"name": "r²SCAN", "program": "dft", "known_error": "In our tests on 21 metals, its reflectance near 633 nm missed the measured one by 4 percentage points in the median, but by 19 to 28 in copper, TiN and AuAl₂, and in an earlier test by 38 in VN."}, "notes": ["The spectrum is that of independent particles, without local fields or spin–orbit coupling. The free electrons' damping isn't calculated, but taken as 0.1 eV. The transitions between bands are smeared by 0.1 eV, and their lifetimes, which would smooth peaks and dips, are left out.", "A reflectance is a flat surface's at normal incidence, and the colour is that of its mirror reflection in daylight. They and ε are means over polarisations. The film is free-standing and has that mean ε, and the sunlight is AM1.5G. The sphere is far smaller than the wavelength, and a value for a range is a mean over photon energy.", "The lowest plasmon is taken as the first energy at which ε₁ rises through zero with an ε₂ under 2, or under 5 if that zero is sharp. The strongest peak of energy loss can lie far higher. Over 8 eV ε₁ often grazes zero, so the plasmon can be many eV wide, and another zero could have counted. Its energy hasn't been tested against measurement."], "values": {"unscreened_plasma_energy_of_free_electrons_eV": 7.21, "least_unscreened_plasma_energy_over_polarisations_eV": 6.6, "polarisation_of_plasmon_and_onset": "along a", "lowest_plasmon_eV": 13.0, "interband_onset_eV": null, "reflectance_percent": {"450 nm": 86, "550 nm": 85, "633 nm": 85, "650 nm": 84}, "permittivity_at_633_nm": {"ε1": -46, "ε2": 35}, "interband_ε2": {"0.5 eV": 135, "0.75 eV": 129, "1 eV": 100, "1.25 eV": 93, "1.5 eV": 67, "2 eV": 32, "3 eV": 9.3, "5 eV": 1.9}, "plasmonic_quality_−ε1/ε2_at_633_nm": 1.3, "colour_CIELAB": {"L*": 94, "a*": 0, "b*": -1, "C*": 1}, "sunlight_absorbed_by_an_opaque_piece_percent": 16, "daylight_through_a_10_nm_film_percent": 8, "width_of_hyperbolic_range_eV": 0.0, "absorption_of_a_small_sphere_in_water_um2_per_um3": {"400 to 700 nm": 4.2, "700 to 1350 nm": 1.3}, "mean_interband_ε2_from_800_to_2500_nm": 104}, "structure": {"cell": {"a": 3.94, "b": 7.558, "c": 9.947}, "sites": [["Zn", "4i", 0, 0, 0.2325], ["In", "2b", 0, 0.5, 0.5], ["Ga", "2c", 0.5, 0.5, 0], ["Ga", "8l", 0, 0.3097, 0.1371]], "relaxed_in": "r²SCAN", "starting_structure": "a calculated one from the Alexandria database"}, "ground_state": {"method": "r²SCAN", "program": "dft", "energy_above_hull_meV_per_atom": 83, "magnetic_order": "none"}, "notes_on_the_results": {"notes": ["The free electrons' plasma energy is 7.21 eV (8.0 along a, 6.9 along b and 6.6 along c). The plasmon is given for light polarised along a, where the crystal conducts best. With the transitions between bands, the lowest plasmon lies at 13.00 eV, where that polarisation's ε₁ rises through zero and ε₂, with the free electrons' part, is 0.23.", "For light polarised along a, the ε₂ of the transitions between bands is already over 1 at 0.3 eV, the lowest energy that is looked at, so no onset is given. A clear window, in which it stays under 1 just above the plasmon, is looked for only where the plasmon lies under 5 eV.", "At 633 nm, depending on the polarisation, it reflects 84% along a, 83% along b and 86% along c, a contrast of 3 points.", "The absorption of a small sphere of it in water has no strong, clear peak between 0.5 and 5 eV, but rises to 45 μm² per μm³ by 5 eV. The sphere's plasmon needs ε₁ near −3.5 and a small ε₂."]}, "run_times": {"this_property": ["r²SCAN single point with independent-particle optics (8 atoms, 432 k-points, 216-point k-mesh for the optics, 97 bands, k·p interpolation between the k-points): 74 s on 4 vCPUs (AMD EPYC)."]}}